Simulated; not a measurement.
{"formula": "Sr3ScSn6", "space_group": "R-3c", "property": "Mössbauer parameters", "of": {"nucleus": "119Sn"}, "method": {"name": "r²SCAN", "program": "dft", "known_error": "In our tests its isomer shifts missed 27 measured ones by 0.12 mm/s on average, and its splittings were typically a quarter off, and too large for tin(II)."}, "notes": ["The parameters are for atoms at rest. Velocities are for the γ ray of 23.87 keV. The splitting has the sign of eQVzz, for the excited level's tabulated quadrupole moment Q of −132 mb (Stone, IAEA, INDC(NDS)-0833, 2021).", "The isomer shift is against CaSnO₃ or SnO₂, from the density at the nucleus by a straight line that is fitted to the measured shifts of 27 sites. How well it ranks similar crystals hasn't been tested.", "Spin–orbit coupling is left out, which can move the gradients at and beside Sn. In our tests it moved some heavy elements' by next to nothing, and Bi's in Bi₂Se₃ by over half."], "structure": {"cell": {"a": 12.818, "c": 12.753}, "sites": [["Sr", "18e", 0.4324, 0, 0.25], ["Sc", "6b", 0, 0, 0], ["Sn", "36f", 0.0644, 0.2081, 0.3461]], "relaxed_in": "r²SCAN", "starting_structure": "a calculated one from the Alexandria database"}, "values": {"sites": {"Sn": {"isomer_shift_mm_per_s": 2.09, "quadrupole_splitting_mm_per_s": -0.91, "Vzz_1e21_V_per_m2": 10.6, "asymmetry": 0.48, "Vzz_axis": "at 50° to its shortest bond (to Sn)"}}}, "ground_state": {"method": "r²SCAN", "program": "dft", "energy_above_hull_meV_per_atom": 74, "magnetic_order": "none"}, "notes_on_the_results": {"notes": ["By Löwdin's projections, Sn's valence shell holds 1.38 s and 2.83 p electrons, of which the p orbital along the axis of Vzz holds 0.83 electrons, and the two across it 1.00 each on average. These counts move charge from anions to cations, so they compare only between sites with like neighbours, and to about 0.03 electron. In our tests an imbalance of under 0.2 electron followed the gradient poorly. In a few test crystals an s electron was worth about +3.6 mm/s of shift, and a p electron −0.4."]}, "run_times": {"this_property": ["r²SCAN single point with electric field gradients, 2 runs (20 atoms): 24 s (160 k-points) and 25 s (320 k-points) on 16 vCPUs (Intel Xeon).", "r²SCAN single point (20 atoms, 160 k-points): 40 s on 16 vCPUs (Intel Xeon).", "Together these used 24 vCPU-minutes."]}}